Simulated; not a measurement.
{"formula": "Mg4Pd7Au", "space_group": "P-1", "property": "Bader charges", "method": {"name": "r²SCAN, with Bader's analysis of the density", "program": "our DFT code", "known_error": "In our tests on over 100 crystals, our DFT code's and VASP's mean charges of an element differed by 0.01 e in the median, and by about 0.3 e at most, in perchlorates, where our DFT code's match a calculation with all the electrons."}, "notes": ["Sites are numbered by element in the order of the structure's list, and are given only where an element's atoms differ by 0.05 e or more.", "A Bader charge is not an oxidation state: in a salt it's usually smaller, and in an alloy it also counts how the atoms share the space.", "Our own script averages the atoms' charges, and gives any maximum of the density on a bond between two like atoms of a non-metal or metalloid to those atoms.", "Electrons between the atoms, as in an electride, count as an atom's unless the density has a maximum there.", "The values leave out spin–orbit coupling."], "structure": {"cell": {"a": 4.99, "b": 5.523, "c": 7.313, "alpha": 77.94, "beta": 72.95, "gamma": 89.25}, "sites": [["Mg", "2i", 0.1869, 0.9338, 0.3205], ["Mg", "2i", 0.3162, 0.3412, 0.6776], ["Pd", "1a", 0, 0, 0], ["Pd", "2i", 0.1788, 0.4189, 0.3425], ["Pd", "2i", 0.3204, 0.8431, 0.6581], ["Pd", "2i", 0.4962, 0.7487, 1], ["Au", "1c", 0, 0.5, 0]], "relaxed_in": "r²SCAN", "starting_structure": "a calculated one from the Alexandria database"}, "values": {"mean_charges_e": {"Mg": 1.58, "Pd": -0.83, "Au": -0.5}, "charges_of_unlike_sites_e": {"Pd1": -0.63, "Pd2": -1.05, "Pd3": -1.04, "Pd4": -0.51}, "mean_basin_volumes_Å3": {"Mg": 5.6, "Pd": 20.9, "Au": 19.4}}, "ground_state": {"method": "r²SCAN", "program": "our DFT code", "energy_above_hull_meV_per_atom": 79, "magnetic_order": "none"}, "run_times": {"this_property": ["Our DFT code, r²SCAN single point with Bader charges (12 atoms, 480 k-points): 28 s on 16 vCPUs (AMD EPYC)."]}}